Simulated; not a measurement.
{"formula": "Sr2SiTe2Se2", "space_group": "P2_1/m", "property": "phonon spectrum", "method": {"name": "harmonic phonons by finite displacements in r²SCAN+rVV10", "program": "The DFT code for the forces and phonopy 4.13 for the interpolation, with our own scripts for the force constants and sums", "known_error": "In our tests of r²SCAN on insulators without moments, the highest optical frequency at Γ, without any longitudinal shift, was typically 1.3% from the measured one (91 crystals) and the entropy at 298 K 1.2% (62), with nine in ten within about 6 and 4%, but one soft polar mode was 30% too low."}, "notes": ["The force constants are from frozen waves at 8 distinct wavevectors, on a superlattice that is at least 14 Å across.", "The LO–TO splitting is from Born charges and ε∞ found by perturbation theory with r²SCAN.", "The optical frequencies at Γ are without the shift of the longitudinal modes.", "The sums over the modes are given whether or not the crystal survives to each temperature, and leave out anharmonicity and thermal expansion.", "An instability between the calculated wavevectors could be missed, as could a weak one to a uniform strain.", "The Debye temperature is that of a Debye spectrum with the same mean frequency, and can lie far from the usual one, which rests on the sound waves.", "The dispersion's lines are in the reciprocal axes of the conventional cell, and run from Γ up to the wave that doubles the primitive cell. A point with * is interpolated, which is least sure for the lowest branches, and can make a real mode imaginary. At ζ = 0 the longitudinal modes have their shift for that direction.", "Wavevectors q are in the reciprocal axes of the conventional cell.", "The values leave out spin–orbit coupling.", "The remaining notes are on the crystal's structure and ground state.", "The gap in r²SCAN+rVV10 is typically 20 to 30% too narrow, by our tests."], "values": {"has_imaginary_modes": false, "highest_frequency_cm-1": 419, "optical_frequencies_at_gamma_cm-1": [25, 41, 45, 49, 54, 63, 69, 69, 70, 72, 77, 80, 84, 90, 94, 101, 101, 105, 106, 106, 108, 108, 114, 119, 122, 129, 133, 147, 150, 159, 161, 202, 202, 370, 378, 403, 406, 408, 409], "highest_longitudinal_frequency_at_gamma_cm-1": 419, "frequencies_at_zone_boundary_cm-1": {"q = (1/2, 0, 0)": [21, 34, 39, 42, 49, 49, 57, 58, 59, 63, 65, 69, 69, 77, 78, 81, 85, 91, 97, 99, 99, 104, 108, 114, 116, 117, 123, 129, 130, 138, 149, 150, 159, 163, 203, 204, 370, 379, 403, 407, 409, 419], "q = (0, 0, 1/2)": [27, 39, 41, 42, 42, 45, 50, 57, 62, 64, 67, 70, 72, 72, 75, 86, 89, 96, 98, 100, 101, 108, 109, 116, 117, 118, 118, 120, 122, 122, 156, 158, 161, 162, 201, 202, 374, 386, 403, 405, 405, 414], "q = (1/2, 0, 1/2)": [28, 29, 36, 37, 40, 46, 48, 54, 57, 61, 68, 71, 72, 74, 78, 79, 95, 98, 100, 104, 108, 110, 112, 116, 116, 118, 120, 121, 121, 124, 150, 153, 155, 161, 201, 202, 372, 384, 404, 406, 409, 410], "q = (1/2, 1/2, 0)": [34, 34, 43, 43, 50, 50, 58, 58, 62, 62, 71, 71, 72, 72, 78, 78, 93, 93, 97, 97, 110, 110, 125, 125, 126, 126, 133, 133, 137, 137, 145, 145, 152, 152, 194, 194, 373, 373, 400, 400, 412, 412], "q = (0, 1/2, 1/2)": [35, 35, 46, 46, 47, 47, 53, 53, 63, 63, 68, 68, 77, 77, 87, 87, 95, 95, 104, 104, 107, 107, 112, 112, 123, 123, 133, 133, 138, 138, 145, 145, 151, 151, 193, 193, 374, 374, 394, 394, 414, 414], "q = (0, 1/2, 0)": [40, 40, 41, 41, 47, 47, 50, 50, 63, 63, 72, 72, 74, 74, 86, 86, 94, 94, 100, 100, 106, 106, 114, 114, 124, 124, 132, 132, 140, 140, 146, 146, 153, 153, 193, 193, 373, 373, 398, 398, 413, 413], "q = (1/2, 1/2, 1/2)": [40, 40, 45, 45, 49, 49, 56, 56, 62, 62, 64, 64, 70, 70, 91, 91, 97, 97, 103, 103, 108, 108, 117, 117, 125, 125, 132, 132, 137, 137, 143, 143, 150, 150, 193, 193, 376, 376, 395, 395, 410, 410]}, "dispersion_cm-1": {"(ζ, 0, 0)": {"ζ = 0": [0, 0, 0, 25, 41, 45, 49, 54, 63, 69, 69, 70, 72, 79, 80, 84, 90, 94, 101, 103, 105, 106, 107, 108, 114, 119, 122, 124, 129, 140, 148, 150, 159, 164, 202, 206, 370, 378, 403, 406, 409, 419], "ζ = 1/4*": [17, 27, 30, 37, 41, 43, 51, 56, 61, 62, 69, 71, 72, 75, 79, 82, 92, 95, 96, 99, 102, 106, 107, 112, 116, 118, 122, 127, 129, 139, 147, 152, 159, 164, 202, 205, 370, 379, 403, 406, 409, 419], "ζ = 1/2": [21, 34, 39, 42, 49, 49, 57, 58, 59, 63, 65, 69, 69, 77, 78, 81, 85, 91, 97, 99, 99, 104, 108, 114, 116, 117, 123, 129, 130, 138, 149, 150, 159, 163, 203, 204, 370, 379, 403, 407, 409, 419]}, "(0, ζ, 0)": {"ζ = 0": [0, 0, 0, 41, 43, 49, 51, 54, 63, 69, 69, 70, 72, 77, 80, 84, 90, 94, 101, 101, 106, 106, 108, 108, 108, 114, 119, 129, 133, 144, 147, 150, 159, 161, 202, 202, 370, 378, 406, 408, 409, 413], "ζ = 1/4*": [20, 24, 34, 42, 43, 52, 53, 55, 64, 64, 69, 70, 74, 75, 83, 88, 88, 97, 99, 101, 105, 107, 108, 114, 116, 119, 122, 132, 134, 143, 145, 148, 157, 158, 197, 198, 371, 376, 401, 404, 410, 414], "ζ = 1/2": [40, 40, 41, 41, 47, 47, 50, 50, 63, 63, 72, 72, 74, 74, 86, 86, 94, 94, 100, 100, 106, 106, 114, 114, 124, 124, 132, 132, 140, 140, 146, 146, 153, 153, 193, 193, 373, 373, 398, 398, 413, 413]}, "(0, 0, ζ)": {"ζ = 0": [0, 0, 0, 25, 41, 45, 49, 54, 63, 69, 69, 70, 72, 78, 80, 84, 90, 94, 101, 103, 105, 106, 106, 108, 114, 116, 119, 122, 129, 139, 150, 158, 159, 162, 202, 202, 370, 392, 403, 406, 409, 413], "ζ = 1/4*": [19, 21, 31, 35, 42, 45, 52, 58, 60, 64, 65, 69, 75, 76, 77, 86, 90, 95, 98, 103, 104, 106, 108, 112, 115, 116, 120, 121, 127, 129, 155, 157, 160, 162, 201, 202, 372, 389, 403, 405, 407, 413], "ζ = 1/2": [27, 39, 41, 42, 42, 45, 50, 57, 62, 64, 67, 70, 72, 72, 75, 86, 89, 96, 98, 100, 101, 108, 109, 116, 117, 118, 118, 120, 122, 122, 156, 158, 161, 162, 201, 202, 374, 386, 403, 405, 405, 414]}}, "density_of_states": {"bin_width_cm-1": 25, "percent_of_modes": [1, 13, 19, 12, 19, 11, 6, 3, 2, 0, 0, 0, 0, 0, 3, 4, 8]}, "mean_frequency_cm-1": 140, "mean_frequency_by_element_cm-1": {"Sr": 94, "Si": 349, "Te": 84, "Se": 138}, "debye_temperature_of_the_mean_frequency_K": 269, "widest_gap_cm-1": 163, "branch_groups": [{"branches": 34, "range_cm-1": [0, 164], "kinetic_energy_percent": {"Sr": 35, "Te": 33, "Se": 29}}, {"branches": 2, "range_cm-1": [193, 206], "kinetic_energy_percent": {"Se": 70, "Te": 23}}, {"branches": 6, "range_cm-1": [369, 419], "kinetic_energy_percent": {"Si": 84, "Se": 12}}], "zero_point_energy_meV_per_atom": 26.1, "vibrational_free_energy_meV_per_atom": {"50 K": 25, "100 K": 18, "200 K": -10, "298 K": -48, "600 K": -208, "1000 K": -480}, "vibrational_entropy_J_per_K_mol_atoms": {"50 K": 7.9, "100 K": 18.5, "200 K": 32.7, "298 K": 41.9, "600 K": 58.8, "1000 K": 71.4}, "isochoric_heat_capacity_J_per_K_mol_atoms": {"50 K": 11.9, "100 K": 18.3, "200 K": 22.3, "298 K": 23.6, "600 K": 24.6, "1000 K": 24.8}, "isochoric_specific_heat_at_298_K_J_per_g_K": 0.268, "mean_on_site_force_constant_N_per_m": {"Sr": 53, "Si": 221, "Te": 80, "Se": 117}, "rms_displacement_along_one_axis_at_298_K_Å": {"Sr": 0.13, "Si": 0.105, "Te": 0.139, "Se": 0.114}, "rms_displacement_along_one_axis_at_0_K_Å": {"Sr": 0.049, "Si": 0.05, "Te": 0.046, "Se": 0.046}, "rms_displacement_by_axis_at_298_K_Å": {"Sr": {"a": 0.128, "b": 0.148, "c": 0.107}, "Si": {"a": 0.104, "b": 0.105, "c": 0.106}, "Te": {"a": 0.119, "b": 0.179, "c": 0.108}, "Se": {"a": 0.12, "b": 0.101, "c": 0.121}}}, "structure": {"cell": {"a": 7.269, "b": 7.02, "c": 8.689, "beta": 107.37}, "sites": [["Sr", "2e", 0.2194, 0.25, 0.0527], ["Sr", "2e", 0.2267, 0.25, 0.5581], ["Si", "2e", 0.7797, 0.25, 0.6942], ["Te", "2e", 0.6016, 0.25, 0.9002], ["Te", "2e", 0.6013, 0.25, 0.4008], ["Se", "4f", 0.0119, 0.4998, 0.2525]], "relaxed_in": "r²SCAN+rVV10", "starting_structure": "a calculated one, made by putting other elements into a structure from the Materials Project or the Crystallography Open Database and relaxing it with the learned potential PET-OMat"}, "ground_state": {"method": "r²SCAN+rVV10", "program": "dft", "energy_above_hull_meV_per_atom": 0, "magnetic_order": "none"}, "notes_on_the_results": {"notes": ["The zone's boundary is listed only where a wave doubles the cell. The softest mode there has 62% of its kinetic energy on Sr and 35% on Se, and moves the atoms mostly along b. Sr moves furthest."]}, "run_times": {"this_property": ["r²SCAN+rVV10 single point, 110 runs: from 12 s (14 atoms, 96 k-points) to 2.0 min (28 atoms, 48 k-points) on 16 vCPUs, summing to 82 min.", "r²SCAN DFPT permittivity and Born charges with their ground state (14 atoms, 36 k-points, 100-point k-mesh for the density and further k-points of its own for the field's response): 3.2 min on 16 vCPUs (Intel Xeon).", "phonopy, phonon spectrum and thermal properties from given force constants (14 atoms): 3 s on 4 vCPUs (AMD EPYC).", "phonopy, phonon density of states from given force constants (14 atoms): 2 s on 4 vCPUs (AMD EPYC).", "phonopy, phonon dispersion from given force constants (14 atoms): 2 s on 4 vCPUs (AMD EPYC).", "Together these used 23 vCPU-hours."]}}